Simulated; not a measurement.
{"formula": "Ni4B3", "space_group": "Pnma", "property": "relaxed structure and ground state", "method": {"name": "AM05", "program": "VASP 6.6.1", "in_general": "The crystal is relaxed with density functional theory in VASP, a plane-wave PAW code, using AM05, a GGA functional, with spin. DFT starts from a learned potential's guess (PET-MAD or PET-OMat) where that lies near the starting structure, and from the starting structure too where the guess goes far. A few collinear magnetic orders are tried wherever a moment survives, and the relaxation keeps the starting symmetry unless such an order lowers it. All this is at 0 K, for perfectly ordered crystals, without zero-point energy, spin–orbit coupling, a Hubbard U or long-range dispersion forces. VASP gives the energies, forces and stresses, and our own optimiser moves the atoms and the cell, with the stress corrected for the finite cutoff."}, "structure": {"cell": {"a": 11.795, "b": 2.978, "c": 6.482}, "sites": [["Ni", "4c", 0.0507, 0.25, 0.2503], ["Ni", "4c", 0.1231, 0.25, 0.667], ["Ni", "4c", 0.2992, 0.25, 0.8797], ["Ni", "4c", 0.3517, 0.25, 0.4906], ["B", "4c", 0.0254, 0.25, 0.936], ["B", "4c", 0.2425, 0.25, 0.1823], ["B", "4c", 0.4601, 0.25, 0.9777]], "relaxed_in": "AM05", "starting_structure": "a measured one from the Crystallography Open Database", "before_relaxation": {"space_group": "Pnma", "cell": {"a": 11.954, "b": 2.982, "c": 6.568}, "sites": [["Ni", "4c", 0.0503, 0.25, 0.249], ["Ni", "4c", 0.1244, 0.25, 0.6675], ["Ni", "4c", 0.2998, 0.25, 0.8788], ["Ni", "4c", 0.3516, 0.25, 0.4912], ["B", "4c", 0.0315, 0.25, 0.9328], ["B", "4c", 0.2435, 0.25, 0.1792], ["B", "4c", 0.4644, 0.25, 0.9815]]}}, "values": {"volume_Å3_per_atom": 8.13, "density_g_per_cm3": 7.79, "formation_energy_eV_per_atom": -0.36, "band_gap_eV": 0.0, "magnetic_order": "none"}, "measured": ["Measured at an unlisted temperature: a = 11.954 Å, b = 2.982 Å and c = 6.568 Å (Acta Chemica Scandinavica, 1967; COD 1510943). The relaxed volume is 2.8% smaller. In the measured cell, the relaxed fractional coordinates put every atom within 0.08 Å of its measured place. One B atom's 2 nearest B in the measured crystal lie at a mean of 1.89 Å, and in the relaxed one the same atoms lie at a mean of 1.81 Å. Either the calculation or the measurement may be at fault, since published coordinates are often much less sure than the cell."], "notes_on_the_results": {"notes": ["Relaxed Ni₄B₃: space group Pnma, 28 atoms in the primitive cell, 8.13 Å³ per atom, 7.79 g/cm³", "Neighbours: Ni1 has 7 B at 2.06 to 2.31 Å and 6 Ni (2 at 2.46, 2 at 2.53 and 2 at 2.59 Å). Ni2 has 6 B at 2.09 to 2.18 Å and 7 Ni (1 at 2.49, 2 at 2.55 and 4 at 2.59 Å). Ni3 has 4 B (1 at 2.00, 2 at 2.02 and 1 at 2.07 Å) and 8 Ni at 2.43 to 2.60 Å. Ni4 has 6 B at 2.10 to 2.38 Å and 7 Ni at 2.43 to 2.60 Å. B1 and B3 have 2 B at 1.79 to 1.81 Å (111 to 113° apart) and 7 Ni at 2.00 to 2.16 Å. B2 has 9 Ni at 2.02 to 2.38 Å.", "Formation energy: −0.360 eV per atom, from ferromagnetic fcc Ni (space group Fm-3m) and α-rhombohedral B (space group R-3m).", "Magnetism: no moments. No lower state came from starting with parallel spins.", "Band gap (AM05): none, so it is a metal. The density of states at the Fermi level, averaged over about 0.1 eV, is 0.42 per eV per atom."]}, "run_times": {"this_calculation": ["The learned potential PET-OMat, first guess at the structure, which DFT may not use (28 atoms): 8 s on 4 vCPUs (Intel Xeon).", "VASP, AM05 single point, 4 runs (28 atoms): from 2.7 min (24 k-points, spin-polarised, light settings) to 5.9 min (112 k-points, spin-polarised, light settings) on 32 vCPUs (AMD EPYC), summing to 17 min.", "The learned potential PET-OMat, finite-difference Hessian to precondition DFT's relaxation (28 atoms): 10 s on 4 vCPUs (Intel Xeon).", "VASP, AM05 relaxation (28 atoms, 96 k-points, 4 steps): 8.0 min on 32 vCPUs (AMD EPYC).", "VASP, AM05 single point with band energies (28 atoms, 198 k-points, bands at 128 k-points): 12 min on 32 vCPUs (AMD EPYC).", "Together these used 20 vCPU-hours."]}}